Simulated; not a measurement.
{"formula": "Sr3As4", "space_group": "Fdd2", "property": "point defect", "of": {"defect": "Sr vacancy", "site": ["Sr", "8a", 0, 0, 0]}, "method": {"name": "r²SCAN+rVV10 supercell at one k-point, searched from several starting structures in PBEsol, corrected for its size, and set against HSE06's band edges", "program": "VASP 6.6.1, with our DFT code for the band edges and the permittivity, and pydefect 0.10.1 for the correction", "known_error": "This sort of defect wasn't checked systematically, but donors' levels deeper than 0.1 eV were 0.4 eV from measured ones on average, and anion vacancies' 0.6 eV; formation energies were 0.5 eV off for Schottky and Frenkel pairs, nearly all in halides, and a like calculation of neutral oxygen vacancies was 0.8 eV off."}, "notes": ["Charges from +2 to −2 were calculated, in a supercell of 56 atoms whose images lie 12.0 Å apart. There, at one mean-value k-point, away from Γ, VASP relaxed 14 defect structures with PBEsol, and then, with r²SCAN+rVV10, the best at each charge that the defect held. A relaxation stops, often at its first step in the second functional, once it is predicted to gain under 4 meV more in the first or 8 meV in the second, and that gain is counted. One that runs out of steps may have up to 50 meV left. The size correction (after Kumagai and Oba) uses a static permittivity of 13.5 to 18.7 by axis. Of two sites it is on the one that is lowest at a charge of 0, by 0.09 eV in PBEsol. Its other charges were started only there, and on another site its levels may differ."], "caution": "Some of these results are doubtful; see the notes after them.", "structure": {"cell": {"a": 14.845, "b": 17.854, "c": 5.975}, "sites": [["Sr", "8a", 0, 0, 0], ["Sr", "16b", 0.002, 0.1672, 0.4745], ["As", "16b", 0.0859, 0.3299, 0.4811], ["As", "16b", 0.0859, 0.4978, 0.001]], "relaxed_in": "r²SCAN+rVV10", "starting_structure": "a measured one from the Crystallography Open Database"}, "values": {"host_band_gap_eV": 1.14, "stable_charges": null, "transition_levels": [{"charges": "-1/-2", "above_valence_band_eV": null, "below_conduction_band_eV": null}], "formation_energy_with_fermi_level_at_valence_band_top_eV": {"-1": null, "-2": 3.13}, "formation_energy_with_fermi_level_in_mid_gap_eV": 1.99, "growth_for_these_energies": {"favours_the_defect": "most", "chemical_potentials_from_elements_at_0_K_eV": {"Sr": -2.5}, "in_equilibrium_with": ["solid SrAs₃ from the Materials Project"]}, "opposite_growth": {"chemical_potentials_from_elements_at_0_K_eV": {"Sr": -2.23}, "in_equilibrium_with": ["solid SrAs from the Materials Project"], "adds_to_formation_energy_eV": 0.26}}, "ground_state": {"method": "r²SCAN+rVV10", "program": "our DFT code", "energy_above_hull_meV_per_atom": 0, "magnetic_order": "none"}, "notes_on_the_results": {"notes": ["Aligned by the mean electrostatic potential, HSE06's valence-band top lies 0.17 eV below r²SCAN+rVV10's, and its conduction-band bottom 0.16 eV above r²SCAN+rVV10's, whose gap is 0.81 eV with the supercell's settings. Unless it is said below, a deep level stays put while those edges move, so its depth changes by that edge's shift.", "The level (−1/−2) isn't settled: at a charge of −1, its hole might trap itself in so polar a crystal, and no distortion that would trap it was calculated. At a charge of 0 the hole has a wide orbital made of the band's own states, so that hole's energy is counted from the valence-band top, and moves with it from r²SCAN to HSE06.", "At a charge of 0, its 8 nearest As (at first 3.14 to 3.30 Å away) move by under 0.05 Å on average. At a charge of −2, its 8 nearest As (at first 3.14 to 3.30 Å away) move by under 0.05 Å on average.", "These further numbers aren't settled. A state at a charge of −1 isn't counted, since a carrier might trap itself more deeply. If it is counted, then by r²SCAN+rVV10's own states, at +2, +1, 0, −1 and −2, (0/−1) lies 0.12 eV above the valence-band top, and (−1/−2) lies 0.42 eV above the valence-band top. A carrier in a wide orbital is counted from its band edge there, and moves with it from r²SCAN to HSE06. The energy of so spread a hole depends on the cell. At its one k-point, the perfect crystal's highest filled level lies 0.09 eV below the valence-band top.", "Two or more of the vacancy's holes can bond the anions around it in many ways, and the search began from few of those. In our tests on cations' vacancies a wider one lowered some states by over 1 eV, and changed the stable charges of 25 of 38, mostly by adding a positive one low in the gap. So at the charges that hold that many holes the energy may be too high, and a stable charge or a level may be missing or wrong. A separate search, for the crystal's doping limits, found this defect lower, with a formation energy at the valence-band top of 2.70 eV at a charge of −1, though perhaps on another site. So a stable charge or a level may be missing or wrong here. Whether a charge more positive than −1 is stable isn't known, since that turns on an energy that this method can't give.", "These numbers aren't settled, and are only for information. The charges that came out stable are 0 and −2. With the Fermi level at the valence-band top, the formation energy came out at 3.01 eV at a charge of +2, 2.71 eV at +1, 2.59 eV at 0 and 2.89 eV or less at −1. A bound isn't a run's energy, but that of the next charge with a weakly bound carrier added. Counted from the valence-band top, the runs put the level (0/−2) at 0.27 eV.", "The remaining notes are on the crystal's structure and ground state.", "At its size, the gap in r²SCAN+rVV10 is typically 20 to 40% too narrow, by our tests, and can be under half the real one."]}, "run_times": {"this_property": ["Our DFT code, r²SCAN single point, 2 runs (14 atoms): 14 s (24 k-points) and 41 s (160 k-points) on 4 vCPUs (AMD EPYC).", "Our DFT code, r²SCAN single point with band energies (14 atoms, 81 k-points, bands at 89 k-points): 86 s on 16 vCPUs (Intel Xeon).", "Our DFT code, r²SCAN single point with band energies, 2 runs (14 atoms): 36 s (75 k-points, bands at 4 k-points) and 38 s (81 k-points, bands at 18 k-points) on 4 vCPUs (AMD EPYC).", "Our DFT code, HSE06 single point with band energies (14 atoms, 45 k-points, bands at 3 k-points): 6.7 min on 16 vCPUs (Intel Xeon).", "Our DFT code, r²SCAN DFPT Γ-point phonons, permittivity and Born charges with their ground state (14 atoms, 81 k-points, further k-points of its own for the field's response): 3.0 min on 16 vCPUs (AMD EPYC).", "pydefect, finite-size charge corrections, 15 runs: 2 to 3 s each on 4 vCPUs (Intel Xeon), summing to 31 s.", "Its runs, timed or not, include those on the perfect crystal, and any on an element, but not those behind its hull of competing phases."]}}